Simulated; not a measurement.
{"formula": "Al2SiO5", "space_group": "Pnma", "property": "point defect", "of": {"defect": "interstitial Al"}, "method": {"name": "HSE06 supercell at one k-point, with the atoms held where r²SCAN left them after a search in PBEsol, and corrected for its size", "program": "VASP 6.6.1, with our DFT code for the band gap and the permittivities, and pydefect 0.10.1 for the correction"}, "notes": ["Charges from +3 to −3 were calculated, in a supercell of 64 atoms whose images lie 9.5 Å apart. There, at one mean-value k-point, away from Γ, VASP relaxed 16 defect structures with PBEsol, and then, with r²SCAN, the best at each charge that the defect held. A relaxation stops, often at its first step in the second functional, once it is predicted to gain under 4 meV more in the first or 8 meV in the second, and that gain is counted. One that runs out of steps may have up to 50 meV left. The size correction (after Kumagai and Oba) uses a static permittivity of 6.5 to 7.5 by axis.", "VASP then ran HSE06 on six of the defect's structures and on the perfect cell, with the atoms held. Those are the states that were stable in r²SCAN or might become so, and the hybrid hasn't tested any other charge. The valence-band top is the perfect cell's highest level, moved by r²SCAN's step from its k-point to the true top, and the gap of 7.1 eV is HSE06's by our DFT code.", "Each charge's spin was chosen at a k-point that splits degenerate levels, and in PBEsol unless another came close there, so a higher one may be the true one. Only its likeliest places were calculated, so a lower one may have been missed. Only the nearest neighbours are listed, so longer bonds may be left out.", "The remaining notes are on the crystal's structure and ground state.", "The gap in r²SCAN is typically 20 to 30% too narrow, by our tests."], "caution": "Some of these results are doubtful; see the notes after them.", "structure": {"cell": {"a": 7.68, "b": 5.767, "c": 7.499}, "sites": [["Al", "4a", 0, 0, 0], ["Al", "4c", 0.1549, 0.25, 0.3575], ["Si", "4c", 0.3403, 0.25, 0.8464], ["O", "4c", 0.0017, 0.25, 0.5231], ["O", "4c", 0.0665, 0.25, 0.1431], ["O", "4c", 0.4091, 0.25, 0.6399], ["O", "8d", 0.2227, 0.0143, 0.8742]], "relaxed_in": "r²SCAN", "starting_structure": "a measured one from the Crystallography Open Database"}, "values": {"host_band_gap_eV": 7.07, "stable_charges": null, "transition_levels": [{"charges": "+3/+2", "above_valence_band_eV": 4.51, "below_conduction_band_eV": 2.56}, {"charges": "+2/+1", "above_valence_band_eV": 4.73, "below_conduction_band_eV": 2.34}, {"charges": "+1/0", "above_valence_band_eV": 5.21, "below_conduction_band_eV": 1.86}, {"charges": "0/-2", "above_valence_band_eV": null, "below_conduction_band_eV": null}]}, "ground_state": {"method": "r²SCAN", "program": "our DFT code", "energy_above_hull_meV_per_atom": 0, "magnetic_order": "none"}, "notes_on_the_results": {"notes": ["At a charge of −1 it was run only without spin, between two states that have spin. So a lower state there may have been missed, and the level that skips it isn't settled.", "As the Fermi level rises through the gap, the defect's charge seems to go from +3 to +2, then +1, then 0, then −2. (+3/+2) lies 4.51 eV above the valence-band top and 2.56 eV below the conduction-band bottom. (+2/+1) lies 4.73 eV above the valence-band top and 2.34 eV below the conduction-band bottom. (+1/0) lies 5.21 eV above the valence-band top and 1.86 eV below the conduction-band bottom. (0/−2) isn't settled, and came out 6.53 eV above the valence-band top and 0.54 eV below the conduction-band bottom. It takes more than one electron at once, but there the charge −1 lies 0.01 eV higher, so near that a negative U isn't shown.", "Counting from the valence-band top, the study from r²SCAN's energies, in the same gap, has (+3/+2) at 4.51 eV; (+2/+1) at 4.87 eV; (+1/0) at 5.19 eV; (0/−2) at 6.56 eV.", "At a charge of +3, it has 5 O at 1.84 to 2.16 Å. At a charge of +2, with one unpaired electron and 46% of the atoms' spin on one Al, it has 4 O at 1.86 to 1.96 Å. At a charge of +1, it has 4 O at 1.91 to 2.33 Å, and one O atom has moved 0.9 Å away from it. At a charge of 0, with one unpaired electron and 48% of the atoms' spin on one Si and one Al, it has 3 O at 1.79 to 2.07 Å, and one O atom has moved 1.5 Å away from it. At a charge of −2, with one unpaired electron and 48% of the atoms' spin on one Si and one Al, it has 2 O at 1.88 to 2.01 Å and 1 Si at 2.24 Å, and one O atom has moved 1.6 Å away from it.", "The charge +2 is stable by only 0.11 eV, which is within this method's error, so it may not be stable at all. HSE06 often makes so wide a gap too narrow, by a few tenths of an eV or, in the widest, by over 2 eV, so levels may lie further from one edge or both than is given, and one just inside the true gap may be missed.", "Another form of this crystal is 5 meV per atom lower, so this one may be unstable to a distortion that this supercell can't hold."], "on_the_method": {"known_error": "This sort of defect wasn't checked systematically, but donors' levels deeper than 0.1 eV were 0.3 eV from measured ones on average, and anion vacancies' 0.5 eV."}}, "run_times": {"this_property": ["Our DFT code, r²SCAN single point (32 atoms, 36 k-points): 11 s on 4 vCPUs (AMD EPYC).", "Our DFT code, HSE06 single point with band energies (32 atoms, 16 k-points, bands at 2 k-points): 62 s on 16 vCPUs (AMD EPYC).", "Our DFT code, r²SCAN single point with band energies (32 atoms, 54 k-points, bands at 4 k-points): 15 s on 4 vCPUs (AMD EPYC).", "Our DFT code, r²SCAN DFPT Γ-point phonons, permittivity and Born charges with their ground state (32 atoms, 36 k-points, further k-points of its own for the field's response): 47 s on 16 vCPUs (AMD EPYC).", "pydefect, finite-size charge corrections, 25 runs: 1 to 3 s each on 4 vCPUs, summing to 48 s.", "Its runs, timed or not, include those on the perfect crystal, and the semilocal search for the defect's structures."]}}